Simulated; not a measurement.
{"formula": "YIn3Cl6", "space_group": "P2_1/c", "property": "electric field gradients and quadrupole couplings", "method": {"name": "r²SCAN+rVV10", "program": "dft", "known_error": "In our tests on 74 crystals, 83 quadrupole couplings of various elements lay typically 10% from the measured ones, and within 25% four times in five, though small ones can be far off."}, "notes": ["The gradients are for atoms at rest. Vzz is the tensor's principal value of largest size. A coupling is the size of eQVzz/h, for the isotope's tabulated quadrupole moment Q (Stone, IAEA, INDC(NDS)-0833, 2021). A site's number counts its element's sites in the structure's order.", "Spin–orbit coupling is left out, which can move the gradients at and beside In. In our tests it moved some heavy elements' by next to nothing, and Bi's in Bi₂Se₃ by over half.", "The remaining notes are on the crystal's structure and ground state.", "The gap of a halide in r²SCAN+rVV10 is typically 25 to 35% too narrow, by our tests."], "caution": "Some of these results are doubtful; see the notes after them.", "structure": {"cell": {"a": 6.923, "b": 8.486, "c": 11.559, "beta": 118.7}, "sites": [["Y", "2a", 0, 0, 0], ["In", "2d", 0.5, 0, 0.5], ["In", "4e", 0.3063, 0.0806, 0.7565], ["Cl", "4e", 0.0801, 0.0782, 0.2399], ["Cl", "4e", 0.2331, 0.7404, 0.0853], ["Cl", "4e", 0.3577, 0.1509, 0.0337]], "relaxed_in": "r²SCAN+rVV10", "starting_structure": "a calculated one from the Alexandria database"}, "values": {"sites": {"Y": {"Vzz_1e21_V_per_m2": -1.51, "asymmetry": 0.45}, "In1": {"Vzz_1e21_V_per_m2": -2.43, "asymmetry": 0.73, "isotope": "115In", "quadrupole_coupling_size_MHz": 45.3, "highest_NQR_line_MHz": 7.22}, "In2": {"Vzz_1e21_V_per_m2": 1.49, "asymmetry": 0.93, "isotope": "115In", "quadrupole_coupling_size_MHz": 27.8, "highest_NQR_line_MHz": 4.3}, "Cl1": {"Vzz_1e21_V_per_m2": -3.31, "asymmetry": 0.31, "Vzz_axis": "at 77° to its shortest bond (to Y)", "isotope": "35Cl", "quadrupole_coupling_size_MHz": 6.54, "highest_NQR_line_MHz": 3.32}, "Cl2": {"Vzz_1e21_V_per_m2": 3.86, "asymmetry": 0.62, "Vzz_axis": "towards a neighbouring Y", "isotope": "35Cl", "quadrupole_coupling_size_MHz": 7.62, "highest_NQR_line_MHz": 4.05}, "Cl3": {"Vzz_1e21_V_per_m2": -2.49, "asymmetry": 0.68, "Vzz_axis": "at 78° to its shortest bond (to Y)", "isotope": "35Cl", "quadrupole_coupling_size_MHz": 4.92, "highest_NQR_line_MHz": 2.64}}}, "ground_state": {"method": "r²SCAN+rVV10", "program": "dft", "energy_above_hull_meV_per_atom": 35, "magnetic_order": "none"}, "notes_on_the_results": {"notes": ["By Löwdin's projections, Cl1's p orbital along the axis of Vzz holds 1.86 electrons, and the two across it 1.79 each on average; Cl2's p orbital along the axis of Vzz holds 1.77 electrons, and the two across it 1.85 each on average; Cl3's p orbital along the axis of Vzz holds 1.84 electrons, and the two across it 1.80 each on average. These counts move charge from anions to cations, so they compare only between sites with like neighbours, and to about 0.03 electron. In our tests an imbalance of under 0.2 electron followed the gradient poorly.", "Where the asymmetry is near 1, Vzz's sign and axis say little."]}, "run_times": {"this_property": ["r²SCAN+rVV10 single point with electric field gradients (20 atoms, 72 k-points): 7 s on 16 vCPUs (AMD EPYC).", "r²SCAN+rVV10 single point (20 atoms, 72 k-points): 22 s on 16 vCPUs (Intel Xeon).", "Together these used 7.7 vCPU-minutes."]}}